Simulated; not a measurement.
{"formula": "Cs2MgMnF6", "space_group": "R3m", "property": "effective masses", "method": {"name": "r²SCAN+U without spin–orbit coupling or phonons, as the bare bands' conductivity masses, averaged over each edge's carriers at 300 K", "program": "The DFT code and BoltzTraP2 26.3.1"}, "notes": ["A carrier's mass is the harmonic mean over directions.", "The distance to the next band is the least at one k-point, among the states within 0.1 eV of the edge.", "A density-of-states mass is that of one band with both spins which would hold as many carriers.", "The moments are held in their order, which a real crystal may have lost at 300 K. Another order, even of nearly the same energy, can halve or double a heavy mass.", "Values are capped at 50 mₑ. A heavier mass is only rough, and the interpolation's noise can make it far too light.", "These masses can depend strongly on the U, and with the same U two codes differed by a quarter in one of our tests. Real carriers in such a crystal may hop as small polarons, which are left out.", "The remaining notes are on the crystal's structure and ground state.", "In our tests on five chlorides and bromides, the gap in r²SCAN with a U was up to 1.5 eV too narrow. We have tested no fluoride, whose gap may be several eV too narrow.", "r²SCAN+U can choose the wrong magnetic order, or give one to a crystal that really has none."], "caution": "Some of these results are doubtful; see the notes after them.", "structure": {"cell": {"a": 6.207, "c": 29.868}, "sites": [["Cs", "3a", 0, 0, 0], ["Cs", "3a", 0, 0, 0.1531], ["Cs", "3a", 0, 0, 0.4133], ["Cs", "3a", 0, 0, 0.5679], ["Mg", "3a", 0, 0, 0.6915], ["Mg", "3a", 0, 0, 0.7827], ["Mn", "3a", 0, 0, 0.2864], ["Mn", "3a", 0, 0, 0.8772], ["F", "9b", 0.1385, 0.8615, 0.7388], ["F", "9b", 0.1697, 0.8303, 0.9117], ["F", "9b", 0.1724, 0.8276, 0.3246], ["F", "9b", 0.1914, 0.8086, 0.4918]], "relaxed_in": "r²SCAN+U (U = 1.7 eV on Mn)", "starting_structure": "a guess, made by putting other elements into another crystal's structure, and relaxing or resizing it with learned potentials"}, "values": {"electron_mass_mₑ": 0.53, "electron_masses_by_direction_mₑ": {"in the ab plane": 0.51, "along c": 0.56}, "electron_density_of_states_mass_mₑ": 0.38, "effective_density_of_conduction_states_at_300_K_per_cm3": 5.8e+18, "conduction_bottom_at": "Γ", "distance_to_the_next_conduction_band_of_its_spin_eV": 0.62, "distance_to_the_conduction_bottom_of_the_other_spin_eV": 0.04, "hole_mass_mₑ": "over 50", "hole_masses_by_direction_mₑ": {"in the ab plane": "over 50", "along c": "over 50"}, "hole_density_of_states_mass_mₑ": 25, "effective_density_of_valence_states_at_300_K_per_cm3": 3.1e+21, "valence_top_at": "Γ", "distance_to_the_next_valence_band_of_its_spin_eV": 0.0, "distance_to_the_valence_top_of_the_other_spin_eV": 0.22}, "ground_state": {"method": "r²SCAN+U", "program": "dft", "energy_above_hull_meV_per_atom": 0, "magnetic_order": "ferrimagnetic"}, "notes_on_the_results": {"notes": ["Holes, whose edge lies at Γ: 87 mₑ in the ab plane and 11000 along c, with a harmonic mean of 130. Their density-of-states mass, that of one band with both spins which would hold as many carriers as all their valleys do, is 25.1 mₑ. Two bands of one spin meet at the edge, to within 5 meV. The other spin's edge lies about 0.22 eV lower."], "on_the_method": {"known_error": "We have no test on magnets or on bands as narrow as its holes', whose masses depend strongly on the functional and the U, and whose real carriers often hop as small polarons."}}, "run_times": {"this_property": ["r²SCAN+U single point with band energies, 5 runs (20 atoms, 196 k-points, spin-polarised): from 30 s (bands at 28 k-points) to 4.8 min (bands at 320 k-points) on 16 vCPUs (Intel Xeon), summing to 8.5 min.", "BoltzTraP2, band interpolation and Boltzmann transport (20 atoms, 6 bands, 116 irreducible k-points): 3 s on 4 vCPUs (AMD EPYC).", "Together these used 2.3 vCPU-hours."]}}